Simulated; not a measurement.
{"formula": "CaSiO3", "space_group": "C2/c", "property": "point defect", "of": {"defect": "O vacancy", "site": ["O", "8f", 0.1452, 0.1491, 0.1936]}, "method": {"name": "DD-RSH-CAM supercell at one k-point, with the atoms held where r²SCAN left them after a search in PBEsol, and corrected for its size", "program": "VASP 6.6.1, with our DFT code for the band gap and the permittivities, and pydefect 0.10.1 for the correction", "known_error": "Seven anion vacancies' levels were 0.2 eV from measured ones on average."}, "notes": ["VASP then ran DD-RSH-CAM on four of the defect's structures and on the perfect cell, with the atoms held. Those are the states that were stable in r²SCAN or might become so, and the hybrid hasn't tested any other charge. The valence-band top is the perfect cell's highest level, moved by r²SCAN's step from its k-point to the true top, and the gap of 8.9 eV is DD-RSH-CAM's by our DFT code. DD-RSH-CAM's share of exact exchange falls from 100% at short range to 37% at long range, which is the inverse of the crystal's electronic permittivity, and is half way between at 0.3 Å.", "Only the nearest neighbours are listed, so longer bonds may be left out.", "In our tests on nine oxides of Zn, Cd or main-group metals, DD-RSH-CAM's gap was always wider than the measured one, by 0.7 eV on average. So this gap may be too wide, and levels may lie nearer one edge or both than is given.", "The remaining notes are on the crystal's structure and ground state.", "A real form can lie above another if it is made at high pressure or temperature. DFT can also misrank two forms, as r²SCAN puts rutile above anatase, and hcp Co above bcc.", "The gap in r²SCAN is typically 20 to 30% too narrow, by our tests."], "caution": "Some of these results are doubtful; see the notes after them.", "structure": {"cell": {"a": 6.826, "b": 11.846, "c": 19.59, "beta": 90.65}, "sites": [["Ca", "4a", 0, 0, 0], ["Ca", "4e", 0, 0.0045, 0.25], ["Ca", "4e", 0, 0.3288, 0.25], ["Ca", "4e", 0, 0.6578, 0.25], ["Ca", "8f", 0.0111, 0.3355, 0.5004], ["Si", "8f", 0.0933, 0.1703, 0.6279], ["Si", "8f", 0.2016, 0.2027, 0.1222], ["Si", "8f", 0.2066, 0.4615, 0.1249], ["O", "8f", 0.0517, 0.0574, 0.8739], ["O", "8f", 0.0561, 0.2815, 0.8748], ["O", "8f", 0.1096, 0.3327, 0.1237], ["O", "8f", 0.1452, 0.1491, 0.1936], ["O", "8f", 0.1523, 0.1546, 0.0479], ["O", "8f", 0.1547, 0.4876, 0.6974], ["O", "8f", 0.1581, 0.4849, 0.5524], ["O", "8f", 0.1911, 0.1721, 0.7022], ["O", "8f", 0.2009, 0.1703, 0.5565]], "relaxed_in": "r²SCAN", "starting_structure": "a measured one from the Crystallography Open Database"}, "values": {"host_band_gap_eV": 8.93, "stable_charges": [2, 1, 0], "further_charges_may_be_stable": true, "transition_levels": [{"charges": "+2/+1", "above_valence_band_eV": 4.45, "below_conduction_band_eV": 4.49}, {"charges": "+1/0", "above_valence_band_eV": 4.8, "below_conduction_band_eV": 4.13}]}, "ground_state": {"method": "r²SCAN", "program": "our DFT code", "energy_above_hull_meV_per_atom": 17, "magnetic_order": "none"}, "notes_on_the_results": {"notes": ["Charges from +2 to 0 were calculated, in a supercell of 180 atoms whose images lie 11.8 Å apart. There, at one mean-value k-point, away from Γ, VASP relaxed about 14 defect structures with PBEsol, and then, with r²SCAN, the best at each charge that the defect held. A relaxation stops, often at its first step in the second functional, once it is predicted to gain under 4 meV more in the first or 8 meV in the second, and that gain is counted. One that runs out of steps may have up to 50 meV left. The size correction (after Kumagai and Oba) uses a static permittivity of 7.6 to 10.1 by axis. Of three sites it is on the one that is lowest at a charge of +2, by 0.44 and 0.84 eV in PBEsol. Its other charges were started only there, and on another site its levels may differ. Of the nine sites that O has, only three were calculated.", "As the Fermi level rises through the gap, the defect's charge goes from +2 to +1, then 0. (+2/+1) lies 4.45 eV above the valence-band top and 4.49 eV below the conduction-band bottom. (+1/0) lies 4.80 eV above the valence-band top and 4.13 eV below the conduction-band bottom. No negative state was found to be stable in the gap.", "Counting from the valence-band top, the study from r²SCAN's energies, in HSE06's gap of 6.5 eV, has (+2/+1) at 2.12 eV; (+1/0) at 3.04 eV. That puts (+2/+1) 4.42 eV and (+1/0) 3.50 eV below HSE06's conduction-band bottom.", "At a charge of +2, one Si atom nearby moves 1.7 Å away from the site, and then has 4 O at 1.56 to 1.73 Å. At a charge of +1, with one unpaired electron and 52% of the atoms' spin on one Si, its nearest Si (at first 1.59 Å away) moves by under 0.05 Å on average. At a charge of 0, its nearest Si (at first 1.59 Å away) moves about 0.2 Å inwards.", "At a charge of 0, DD-RSH-CAM leaves a force of 1.0 eV/Å, net of any in the perfect cell, on an atom, so that state might gain up to some tenths of an eV by relaxing.", "Where this defect's charge is +2, an atom has left its site, or a carrier lies some way off, so the defect has no clear centre. The size correction's point charge is then put at whichever of several places, among the defect's parts, makes the correction largest. One point charge describes so extended a defect only roughly, so that energy and its levels are less sure.", "No run was made at a negative charge, since the search stops where PBEsol shows no level of the defect's own for more electrons, so such a state isn't ruled out.", "At +2 the search also started with the cation that has lost its O bonded to another anion nearby. The sites were compared without such starts, which only the reported one had. Where that left a charge with several likely forms, r²SCAN relaxed each, and chose among them. At +2 the hybrid was also run on a form or spin that lay a little higher, and took the lower by its own energies. A lower form that none of the starts leads to isn't ruled out.", "The remaining notes are on the crystal's structure and ground state.", "The crystal lies 17 meV per atom above another structure of this formula, a measured one (COD 9005777) in space group P-1."]}, "run_times": {"this_property": ["Our DFT code, r²SCAN DFPT permittivity and Born charges with their ground state (60 atoms, 12 k-points, further k-points of its own for the field's response): 55 s on 16 vCPUs (AMD EPYC).", "Our DFT code, RPA@r²SCAN dielectric matrix at one q-point with its ground state (60 atoms, 3 k-points, 3,304 empty bands, 100 eV screening cutoff): 7.5 min on 16 vCPUs (AMD EPYC).", "Our DFT code, DD-RSH-CAM single point (60 atoms, 9 k-points): 2.6 min on 32 vCPUs (AMD EPYC).", "Our DFT code, r²SCAN single point (60 atoms, 12 k-points): 9 s on 16 vCPUs (AMD EPYC).", "Our DFT code, HSE06 single point (60 atoms, 9 k-points): 1.7 min on 32 vCPUs (AMD EPYC).", "Our DFT code, r²SCAN single point with band energies (60 atoms, 30 k-points, bands at 4 k-points): 29 s on 16 vCPUs (AMD EPYC).", "Our DFT code, r²SCAN DFPT Γ-point phonons, permittivity and Born charges with their ground state (60 atoms, 12 k-points, further k-points of its own for the field's response): 4.5 min on 16 vCPUs (AMD EPYC).", "pydefect, finite-size charge corrections, 18 runs: 2 to 6 s each on 4 vCPUs, summing to 67 s.", "Its runs, timed or not, include those on the perfect crystal, and the semilocal search for the defect's structures."]}}